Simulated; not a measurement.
{"formula": "ZnAs2", "space_group": "I4_122", "property": "Pockels effect", "method": {"name": "r²SCAN perturbation theory for χ⁽²⁾, the Raman tensors, the Born charges and the vibrations at Γ, in a clamped cell at 0 K and at low optical frequency", "program": "The DFT code, with our own scripts for combining those by Veithen, Gonze and Ghosez's formula", "known_error": "In our tests on three crystals whose gaps in r²SCAN are under 1.5 eV, CdSe's r was 0.9 times the measured one, GaAs's 1.4 times, and CuCl's had the wrong sign."}, "notes": ["r is in Voigt's notation, with x, y and z along a, b and c. Symmetry gives the entries that aren't listed, and all change sign in the inverted crystal.", "Each largest value is over all polarisations of the light and directions of the field. The field's sense, which isn't given, is the one that makes r positive, and its parts' signs follow that.", "A field E changes the refractive index n by −n³rE/2."], "structure": {"cell": {"a": 7.655, "c": 4.396}, "sites": [["Zn", "4a", 0, 0, 0], ["As", "8f", 0.4504, 0.25, 0.125]], "relaxed_in": "r²SCAN", "starting_structure": "a calculated one from the Alexandria database"}, "values": {"largest_r_pm_per_V": 0.21, "largest_n3r_pm_per_V": 11.5, "largest_n3r_over_the_permittivity_along_the_field_pm_per_V": 0.58, "of_the_largest_r": {"light_polarised": "at θ = 45° from z, at any φ", "field": "at θ = 90° from z and at the light's φ plus 90°", "electrons_part_pm_per_V": 0.0, "ions_part_pm_per_V": 0.21, "clamped_permittivity_along_the_field": 19.7, "vibrations_that_give_most": [{"frequency_cm-1": 145, "part_pm_per_V": 0.59, "kinetic_energy": "84% on Zn and 16% on As"}, {"frequency_cm-1": 248, "part_pm_per_V": -0.37, "kinetic_energy": "98% on As"}, {"frequency_cm-1": 74, "part_pm_per_V": -0.22, "kinetic_energy": "67% on Zn and 33% on As"}]}, "r_pm_per_V": {"r41": -0.21}, "electrons_parts_pm_per_V": {"r41": 0.0}, "ions_parts_pm_per_V": {"r41": -0.21}, "refractive_indices_for_light_polarised": {"across c": 3.721, "along c": 3.894}}, "ground_state": {"method": "r²SCAN", "program": "dft", "energy_above_hull_meV_per_atom": 82, "magnetic_order": "none"}, "notes_on_the_results": {"notes": ["The electrons' response keeps r²SCAN's own gap, which is about 0.9 eV on its k-mesh, though a mesh can miss the band edges. The cell is clamped, as above its acoustic resonances, so the part that a piezoelectric strain adds is left out.", "The product n³r is largest for about the same light and field as r.", "The ratio of n³r to the clamped permittivity along the field is largest for about the same light and field as r.", "The remaining notes are on the crystal's structure and ground state.", "The crystal lies 82 meV per atom above another structure of this formula, a measured one (COD 2106677) in space group P2_1/c.", "At its size, the gap in r²SCAN is typically 20 to 40% too narrow, by our tests, and can be under half the real one."]}, "run_times": {"this_property": ["r²SCAN DFPT Raman tensors and χ⁽²⁾ with their ground state (6 atoms, 81 k-points, 648-point k-mesh for the density and further k-points of its own for the field's response): 8.9 min on 16 vCPUs (Intel Xeon).", "r²SCAN DFPT Γ-point phonons, permittivity and Born charges with their ground state (6 atoms, 160 k-points, 360-point k-mesh for the density and further k-points of its own for the field's response): 3.0 min on 16 vCPUs (Intel Xeon).", "Together these used 3.2 vCPU-hours."]}}